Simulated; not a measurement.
{"formula": "Cs3LiTi7O16", "space_group": "P1", "property": "point defect", "of": {"defect": "Cs vacancy", "site": ["Cs", "1a", 0, 0, 0]}, "method": {"name": "HSE06 supercell at one k-point, with the atoms held where r²SCAN left them after a search in PBEsol, and corrected for its size", "program": "VASP 6.6.1, with our DFT code for the band gap and the permittivities, and pydefect 0.10.1 for the correction"}, "notes": ["Only the nearest neighbours are listed, so longer bonds may be left out.", "In such a compound of Ti, HSE06's gap may be too wide as well as too narrow, and the levels' depths err with it.", "The remaining notes are on the crystal's structure and ground state.", "In a wide-gap oxide of Ti, V, Nb, Ta, Mo or W, the gap in r²SCAN is typically 0 to 15% below the measured edge of absorption, by our tests."], "caution": "Some of these results are doubtful; see the notes after them.", "structure": {"cell": {"a": 7.06, "b": 7.089, "c": 8.819, "alpha": 103.73, "beta": 89.93, "gamma": 114.7}, "sites": [["Cs", "1a", 0, 0, 0], ["Cs", "1a", 0.311, 0.6888, 1.0077], ["Cs", "1a", 0.6946, 0.318, 1.0157], ["Li", "1a", 0.0445, 0.6405, 0.3747], ["Ti", "1a", -0.0431, 0.3567, 0.6179], ["Ti", "1a", 0.2035, 0.0981, 0.6194], ["Ti", "1a", 0.285, 0.3971, 0.3735], ["Ti", "1a", 0.449, 0.8498, 0.6183], ["Ti", "1a", 0.5464, 0.145, 0.3906], ["Ti", "1a", 0.7107, 0.6037, 0.6191], ["Ti", "1a", 0.803, 0.8811, 0.3741], ["O", "1a", 0.0545, 0.1639, 0.4429], ["O", "1a", 0.1521, 0.4391, 0.2325], ["O", "1a", 0.0967, 0.272, 0.752], ["O", "1a", 0.2063, 0.5736, 0.5653], ["O", "1a", 0.3134, 0.9241, 0.4522], ["O", "1a", 0.3347, 1.0096, 0.7559], ["O", "1a", 0.3989, 0.2137, 0.2563], ["O", "1a", 0.4502, 0.3349, 0.5756], ["O", "1a", 0.5532, 0.6628, 0.4389], ["O", "1a", 0.6023, 0.7772, 0.7509], ["O", "1a", 0.6567, 0.9834, 0.2566], ["O", "1a", 0.6967, 0.0887, 0.5751], ["O", "1a", 0.7976, 0.4111, 0.4523], ["O", "1a", 0.8911, 0.7357, 0.233], ["O", "1a", 0.8667, 0.5418, 0.7556], ["O", "1a", 0.9388, 0.8413, 0.565]], "relaxed_in": "r²SCAN", "starting_structure": "a guess, made by putting other elements into another crystal's structure, and relaxing or resizing it with learned potentials"}, "values": {"host_band_gap_eV": 4.56, "stable_charges": [2, -1], "further_charges_may_be_stable": true, "transition_levels": [{"charges": "+2/-1", "above_valence_band_eV": 1.14, "below_conduction_band_eV": 3.42}]}, "ground_state": {"method": "r²SCAN", "program": "our DFT code", "energy_above_hull_meV_per_atom": 0, "magnetic_order": "none"}, "notes_on_the_results": {"notes": ["Charges from +3 to −1 were calculated, in a supercell of 81 atoms whose images lie 10.3 Å apart. There, at one mean-value k-point, away from Γ, VASP relaxed 17 defect structures with PBEsol, and then, with r²SCAN, the best at each charge that the defect held. A relaxation stops, often at its first step in the second functional, once it is predicted to gain under 4 meV more in the first or 8 meV in the second, and that gain is counted. One that runs out of steps may have up to 50 meV left. The size correction (after Kumagai and Oba) uses a static permittivity of 9 to 55 by axis. Of three sites it is on the one that is lowest at a charge of −1, by 0.17 and 0.19 eV in PBEsol. Its other charges were started only there, and on another site its levels may differ.", "VASP then ran HSE06 on five of the defect's structures and on the perfect cell, with the atoms held. Those are the states that were stable in r²SCAN or might become so, and the hybrid hasn't tested any other charge. The valence-band top is the perfect cell's highest level, moved by r²SCAN's step from its k-point to the true top, and the gap of 4.6 eV is HSE06's by our DFT code.", "As the Fermi level rises through the gap, the defect's charge goes from +2 to −1. (+2/−1) lies 1.14 eV above the valence-band top and 3.42 eV below the conduction-band bottom. It takes more than one electron at once (negative U), and there the charge +1 lies 0.04 eV higher and 0 lies 0.50 eV higher.", "Counting from the valence-band top, the study from r²SCAN's energies, in the same gap, has (+2/−1) at 0.99 eV.", "At a charge of −1, its 8 nearest O (at first 2.99 to 3.30 Å away) move about 0.05 Å outwards. At a charge of +2, with one unpaired electron and 95% of the atoms' spin on two O, one O atom nearby moves 1.5 Å, and then has 1 O at 1.32 Å.", "At a charge of 0, HSE06 leaves a force of 1.4 eV/Å, net of any in the perfect cell, on an atom of a localised state that misses being stable by 0.50 eV, so that state might gain up to some tenths of an eV by relaxing.", "The remaining notes are on the crystal's structure and ground state.", "The crystal's relaxation moved far from the starting structure."], "on_the_method": {"known_error": "This sort of defect wasn't checked systematically, but donors' levels deeper than 0.1 eV were 0.3 eV from measured ones on average, and anion vacancies' 0.5 eV."}}, "run_times": {"this_property": ["Our DFT code, r²SCAN single point (27 atoms, 24 k-points): 28 s on 4 vCPUs (Intel Xeon).", "Our DFT code, HSE06 single point with band energies (27 atoms, 18 k-points, bands at 4 k-points): 3.1 min on 16 vCPUs (Intel Xeon).", "Our DFT code, r²SCAN single point with band energies (27 atoms, 48 k-points, bands at 4 k-points): 10 s on 16 vCPUs (AMD EPYC).", "Our DFT code, r²SCAN DFPT Γ-point phonons, permittivity and Born charges with their ground state (27 atoms, 24 k-points, further k-points of its own for the field's response): 76 s on 16 vCPUs (AMD EPYC).", "pydefect, finite-size charge corrections, 31 runs: 2 to 7 s each on 4 vCPUs (AMD EPYC), summing to 1.9 min.", "Its runs, timed or not, include those on the perfect crystal, and the semilocal search for the defect's structures."]}}